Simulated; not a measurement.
{"formula": "K2Te", "space_group": "Fm-3m", "property": "point defect", "of": {"defect": "I on Te's site"}, "method": {"name": "HSE06 supercell at one k-point, with the atoms held where r²SCAN+rVV10 left them after a search in PBEsol, and corrected for its size", "program": "VASP 6.6.1, with our DFT code for the band gap and the permittivities, and pydefect 0.10.1 for the correction"}, "notes": ["Charges from +1 to −1 were calculated, in a supercell of 48 atoms whose images lie 14.1 Å apart. There, at one mean-value k-point, away from Γ, VASP relaxed nine defect structures with PBEsol, and then, with r²SCAN+rVV10, the best at each charge that the defect held. A relaxation stops, often at its first step in the second functional, once it is predicted to gain under 4 meV more in the first or 8 meV in the second, and that gain is counted. One that runs out of steps may have up to 50 meV left. The size correction (after Kumagai and Oba) uses a static permittivity of 5.4.", "Only the nearest neighbours are listed, so longer bonds may be left out.", "The remaining notes are on the crystal's structure and ground state.", "The gap in r²SCAN+rVV10 is typically 20 to 30% too narrow, by our tests.", "With spin–orbit coupling a gap in r²SCAN+rVV10 is usually too narrow, so it needn't be nearer the real one than the gap without."], "caution": "Some of these results are doubtful; see the notes after them.", "values": {"host_band_gap_eV": 2.99, "stable_charges": [1, 0], "transition_levels": [{"charges": "+1/0", "above_valence_band_eV": 2.85, "below_conduction_band_eV": 0.14, "kind": "shallow donor"}]}, "structure": {"cell": {"a": 8.12}, "sites": [["K", "8c", 0.25, 0.25, 0.25], ["Te", "4a", 0, 0, 0]], "relaxed_in": "r²SCAN+rVV10", "starting_structure": "a measured one from the Crystallography Open Database"}, "ground_state": {"method": "r²SCAN+rVV10", "program": "our DFT code", "energy_above_hull_meV_per_atom": 0, "magnetic_order": "none"}, "notes_on_the_results": {"notes": ["VASP then ran HSE06 on two of the defect's structures and on the perfect cell, with the atoms held. Those are the states that were stable in r²SCAN or might become so, and the hybrid hasn't tested any other charge. The valence-band top is the perfect cell's highest level, moved by r²SCAN's step from its k-point to the true top, and the gap of 3.0 eV is HSE06's by our DFT code. These values leave out spin–orbit coupling, which narrows the ground state's gap by 0.21 eV.", "As the Fermi level rises through the gap, the defect's charge goes from +1 to 0. (+1/0) is shallow: no deeper state of its electron was found, and a hydrogen-like model with a calculated band mass of 0.31 free-electron masses binds it by roughly 0.14 eV. No negative state was found to be stable in the gap.", "Counting from the valence-band top, the study from r²SCAN+rVV10's energies, in the same gap, has (+1/0) shallow, about 0.14 eV from the conduction-band bottom by a hydrogen-like model.", "At a charge of +1, it has 8 K at 3.69 Å, where Te had 8 K at 3.52 Å.", "In HSE06 some of the charge is in a band at a charge of 0, so that state is left out.", "At a charge of −1 the extra electrons spread widely from each of the search's usual starting structures that settled in PBEsol, whose conduction band lies too low. So three distorted starting structures were relaxed again at a k-point where that band lies 0.80 eV higher. None gave a settled structure with those electrons localised in the gap. A DX centre isn't ruled out.", "These further numbers aren't settled. A state at a charge of 0 isn't counted, since some of the charge is in a band. If it is counted, then by HSE06's own states, at +1 and 0, (+1/0) lies 0.13 eV below the conduction-band bottom. The energy of so spread an electron depends on the cell. At its one k-point, the perfect crystal's lowest empty level lies 0.33 eV above the conduction-band bottom, and the electron gains up to 0.06 eV by exchange with itself.", "A shallow level's depth isn't the hybrid's own, since the model takes its mass and permittivity from the study in r²SCAN. HSE06 often makes so wide a gap too narrow, by a few tenths of an eV or, in the widest, by over 2 eV, so levels may lie further from one edge or both than is given, and one just inside the true gap may be missed.", "Another form of this crystal is 1 meV per atom lower, so this one may be unstable to a distortion that this supercell can't hold."], "on_the_method": {"known_error": "Twenty donors' levels were 0.13 eV from measured ones on average, but the eight deeper than 0.1 eV were 0.3 off and the worst 1.2."}}, "run_times": {"this_property": ["Our DFT code, r²SCAN single point, 2 runs (3 atoms): 4 s (4×4×4 k-mesh) and 4 s (7×7×7 k-mesh) on 4 vCPUs (AMD EPYC).", "Our DFT code, r²SCAN single point with band energies, 2 runs (3 atoms, 4×4×4 k-mesh): 3 s (bands at 12 k-points) and 4 s (bands at 33 k-points) on 4 vCPUs (AMD EPYC).", "Our DFT code, HSE06 single point with band energies (3 atoms, 4×4×4 k-mesh, bands at 1 k-point): 10 s on 16 vCPUs (AMD EPYC).", "Our DFT code, r²SCAN single point with band energies (3 atoms, 5×5×5 k-mesh, bands at 4 k-points): 5 s on 4 vCPUs (AMD EPYC).", "Our DFT code, r²SCAN DFPT Γ-point phonons, permittivity and Born charges with their ground state (3 atoms, 5×5×5 k-mesh, further k-points of its own for the field's response): 17 s on 4 vCPUs (AMD EPYC).", "pydefect, finite-size charge corrections, 9 runs: 2 to 3 s each on 4 vCPUs, summing to 19 s.", "Its runs, timed or not, include those on the perfect crystal, and the semilocal search for the defect's structures."]}}